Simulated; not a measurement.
{"material": "amorphous SiO₂/largely crystalline HfO₂ with an oxide layer of 75% Ba and 25% Eu", "family": "dipole layers between amorphous silica and largely crystalline hafnia", "design": {"dopant": "Eu", "codopant": "Ba", "share": 75}, "added_cations_1e14_per_cm2": {"Ba": 5.44, "Eu": 1.81}, "method": "Learned potentials made this structure. NEP89 quenched the two films, and PET-MAD relaxed them, and then, with every mass set to 25 u, melted the middle of the stack at 5000 K, held it at 3200 K for 4.5 ps, cooled it to 1400 K in 9 ps and then to 100 K, and relaxed it. r²SCAN in VASP at 420 eV (PAW, Γ point, dipole correction) then relaxed it for up to 12 steps, towards 0.12 eV/Å. Atoms tagged 0 stayed where the potentials put them, and those tagged 2 moved as one body. A threshold shift is the vacuum step of a blank, which is the same stack with a layer of HfO₂, less this stack's. The learned potential is poor for open 4f shells, so it melted Y in place of Eu, and only the DFT relaxation tells the two apart. There Eu is trivalent, with its 4f electrons held in the core, so their levels are left out of the gap. Our DFT code has no PAW file of Eu, Gd or Yb with 4f in the core, so VASP calculated these cells. The undoped ones are our DFT code's.", "check_against_measurements": "This method missed its check: for six elements, differences between mean shifts were 0.32 V off, where 0.25 was allowed and predicting no change gives 0.44. That supports a large change's direction, and not its size. The other quantities are unchecked. No measured shift was compared for Ba. No measured shift was compared for Eu.", "limits": "There is no silicon channel, gate metal or fixed charge, and the layer was put at the interface by hand. The potentials have no explicit long-range electrostatics. PET-MAD's energies favour large dipoles more than r²SCAN's do, so it probably exaggerates differences between layers. The slab's free faces can set its gap. The melt's height is fixed by an assumed volume for each oxide, which the added thickness mostly repeats.", "note": "This is one small glass. Its step scatters from glass to glass by 0.6 to 1.2 V, depending on the layer, so only the mean of many is a prediction. A state's shares are of its weight inside VASP's PAW spheres, and another division would give other shares.", "zero_of_the_shifts": "The blank only adds HfO₂ to HfO₂, which should shift nothing, yet its vacuum step lies 0.26 ± 0.05 V from that of the stack with no layer, for an unknown cause. So the zero of these shifts is unsure by about that much, and those from the blank were mostly more negative than the measured ones.", "threshold_shift_of_all_cells_V": {"mean": -1.198, "standard_error": 0.086, "cells": 127, "mean_from_the_stack_with_no_layer": -0.934}, "r2SCAN": {"vacuum_step_hafnia_less_silica_eV": -0.281, "slab_gap_eV": 4.2, "highest_filled_state_shares": {"Si": 0.0, "O": 0.94, "Hf": 0.06, "Ba": 0.01, "Eu": 0.0}, "lowest_empty_state_shares": {"Si": 0.35, "O": 0.52, "Hf": 0.03, "Ba": 0.03, "Eu": 0.09}, "threshold_shift_V": -1.503, "largest_force_left_eV_per_angstrom": 0.219, "dopants": {"Ba": {"effective_coordination_number": 5.92, "oxygen_bond_angstrom": 2.753, "share_of_its_oxygens_on_Si": 0.66, "share_of_its_oxygens_on_Hf": 0.52}, "Eu": {"effective_coordination_number": 5.3, "oxygen_bond_angstrom": 2.286, "share_of_its_oxygens_on_Si": 0.78, "share_of_its_oxygens_on_Hf": 0.22}}, "Si_O_Si_bridges": 40, "oxygens_on_one_Si": 16, "O_O_bonds": 0}, "structure_from_the_learned_potentials": {"cell_angstrom": [10.5, 10.5, 30.0], "elements": "Si Si Si O O Si O Si O O O O O Si O Si O Si O O O Si O O Si O O O O O Si Si Si O Si Si O Si O O O O Si O Si O O O O O Si Si O O O Si Si O O O Si O O Si O O O O O O O O O O Hf O Hf Hf Hf O O Hf O O O O O O Hf Hf O Hf Hf O O Hf Hf O O Hf Hf Hf O O O Hf O Hf O Hf Hf O O O O O Hf O O Hf O O O O O O O O O O Hf O O O O O Hf O O Hf O O O Hf O Ba Ba Ba O Eu O Eu O O O Ba O Ba O Ba O", "tags": "01111111100001010101110111110010001100111110011111000000000100001001011121112222112112211221212212122121211122121112112211112121121122212122222111111111111111111", "positions_angstrom": [[6.223, 4.49, 6.729], [6.211, 4.491, 9.842], [8.439, 2.579, 10.959], [2.454, 9.608, 11.101], [10.459, 9.527, 11.605], [1.486, 5.613, 11.022], [0.982, 4.936, 9.604], [4.272, 9.399, 14.072], [0.533, 4.983, 12.166], [4.187, 0.811, 6.079], [7.568, 8.087, 6.18], [6.368, 3.982, 8.257], [7.666, 4.291, 5.981], [6.275, 3.57, 16.652], [9.73, 7.758, 7.662], [3.848, 10.064, 11.77], [4.166, 2.169, 8.273], [6.2, 5.552, 14.098], [9.373, 4.705, 7.916], [8.82, 2.489, 12.497], [4.528, 8.762, 12.509], [0.087, 0.933, 15.459], [4.89, 8.663, 6.534], [9.056, 1.455, 15.727], [9.813, 9.413, 13.146], [6.161, 6.08, 10.243], [8.45, 7.172, 10.519], [6.654, 9.104, 10.658], [3.679, 10.112, 8.372], [10.27, 10.38, 7.389], [7.26, 10.299, 9.671], [9.988, 9.17, 8.403], [6.169, 7.696, 6.989], [6.127, 0.39, 8.554], [6.959, 7.528, 10.081], [4.116, 4.371, 11.903], [9.416, 6.224, 5.632], [9.2, 7.764, 6.127], [9.777, 2.988, 10.106], [3.056, 5.511, 11.32], [8.657, 7.09, 16.269], [5.263, 5.016, 12.892], [1.127, 8.822, 10.662], [8.571, 9.499, 9.08], [10.389, 3.931, 8.928], [6.438, 4.284, 15.167], [7.75, 1.146, 10.484], [7.47, 3.848, 10.648], [1.061, 7.222, 10.978], [8.254, 9.739, 13.3], [9.216, 4.729, 6.286], [3.746, 9.859, 6.752], [6.428, 7.874, 8.613], [5.076, 3.48, 6.124], [2.205, 9.547, 6.212], [0.645, 10.102, 6.056], [0.906, 2.618, 6.387], [0.977, 9.071, 9.023], [0.717, 1.18, 5.584], [4.891, 3.864, 10.536], [3.995, 2.358, 6.653], [5.842, 6.102, 6.691], [2.51, 2.918, 6.261], [4.596, 0.791, 9.035], [4.487, 0.612, 10.669], [0.59, 2.769, 8.007], [10.373, 3.712, 5.71], [0.784, 0.163, 16.723], [10.183, 8.895, 5.361], [9.985, 7.872, 13.65], [3.703, 0.333, 13.23], [3.352, 3.213, 12.646], [9.744, 4.669, 22.817], [6.338, 7.794, 18.347], [8.151, 4.731, 19.423], [7.738, 5.895, 13.589], [0.995, 0.534, 23.11], [6.244, 8.442, 24.207], [2.74, 3.195, 24.209], [6.244, 9.916, 22.818], [2.428, 3.623, 19.374], [9.517, 1.934, 20.495], [6.244, 1.943, 22.624], [0.951, 1.047, 20.753], [4.555, 8.446, 20.293], [4.492, 1.899, 24.582], [0.994, 1.904, 24.582], [4.453, 0.668, 21.011], [6.23, 1.595, 20.514], [9.744, 3.197, 24.209], [2.745, 9.919, 22.823], [9.862, 7.567, 20.534], [6.241, 3.194, 24.209], [7.672, 3.819, 17.511], [0.994, 7.152, 24.583], [9.747, 8.446, 24.211], [6.206, 7.298, 20.354], [2.744, 1.946, 22.624], [10.076, 8.733, 18.554], [4.494, 0.532, 23.109], [4.492, 5.78, 23.102], [8.266, 8.045, 17.938], [6.247, 7.192, 22.62], [4.41, 5.974, 20.972], [7.99, 1.899, 24.58], [0.991, 10.149, 18.947], [2.825, 6.138, 18.888], [2.935, 1.909, 20.43], [7.995, 7.149, 24.576], [0.993, 5.785, 23.106], [4.348, 4.773, 19.309], [0.99, 4.346, 24.636], [4.741, 3.046, 20.245], [10.064, 3.724, 19.663], [0.945, 4.843, 17.046], [4.492, 4.34, 24.63], [0.986, 5.042, 18.987], [0.972, 6.151, 20.833], [9.75, 1.948, 22.626], [2.745, 8.444, 24.209], [9.512, 1.017, 18.711], [8.026, 8.315, 20.175], [6.26, 5.464, 19.283], [8.014, 0.659, 21.061], [7.992, 4.341, 24.632], [1.005, 8.81, 20.691], [9.746, 9.918, 22.822], [8.092, 5.936, 21.039], [9.545, 6.231, 18.878], [6.243, 4.666, 22.817], [2.756, 7.614, 20.352], [7.706, 3.044, 20.361], [4.495, 7.147, 24.576], [2.743, 7.196, 22.622], [9.755, 7.198, 22.623], [0.178, 10.411, 14.131], [7.993, 5.781, 23.105], [2.34, 8.726, 18.543], [2.741, 4.668, 22.821], [7.994, 0.53, 23.109], [4.496, 9.589, 24.634], [7.993, 9.59, 24.635], [0.996, 9.594, 24.639], [7.918, 1.001, 17.39], [5.687, 9.74, 14.773], [2.635, 2.684, 16.701], [4.65, 9.543, 17.646], [1.114, 7.942, 16.154], [2.677, 0.925, 18.739], [9.319, 6.341, 12.209], [6.357, 1.98, 16.293], [7.426, 8.225, 14.79], [5.719, 6.885, 14.81], [7.792, 9.641, 16.773], [4.898, 4.002, 17.395], [1.164, 2.154, 12.41], [6.423, 0.822, 18.721], [6.707, 1.416, 13.649], [3.2, 8.855, 15.097], [9.428, 4.385, 15.529], [0.859, 2.282, 14.997]]}, "structure_after_r2SCAN": {"cell_angstrom": [10.5, 10.5, 30.0], "elements": "Si Si Si O O Si O Si O O O O O Si O Si O Si O O O Si O O Si O O O O O Si Si Si O Si Si O Si O O O O Si O Si O O O O O Si Si O O O Si Si O O O Si O O Si O O O O O O O O O O Hf O Hf Hf Hf O O Hf O O O O O O Hf Hf O Hf Hf O O Hf Hf O O Hf Hf Hf O O O Hf O Hf O Hf Hf O O O O O Hf O O Hf O O O O O O O O O O Hf O O O O O Hf O O Hf O O O Hf O Ba Ba Ba O Eu O Eu O O O Ba O Ba O Ba O", "tags": "01111111100001010101110111110010001100111110011111000000000100001001011121112222112112211221212212122121211122121112112211112121121122212122222111111111111111111", "positions_angstrom": [[6.223, 4.49, 6.729], [6.17, 4.498, 9.819], [8.376, 2.601, 10.928], [2.292, 9.828, 11.118], [10.335, 9.345, 11.48], [1.503, 5.6, 11.036], [0.899, 4.973, 9.62], [4.168, 9.172, 13.946], [0.574, 4.964, 12.184], [4.187, 0.811, 6.079], [7.568, 8.087, 6.18], [6.368, 3.982, 8.257], [7.666, 4.291, 5.981], [6.107, 3.155, 16.483], [9.73, 7.758, 7.662], [3.773, 10.065, 11.726], [4.166, 2.169, 8.273], [5.946, 5.184, 14.041], [9.373, 4.705, 7.916], [8.74, 2.634, 12.477], [4.338, 8.638, 12.323], [-0.08, 0.464, 15.282], [4.89, 8.663, 6.534], [8.884, 0.998, 15.516], [9.612, 9.031, 12.94], [6.048, 6.076, 10.243], [8.392, 7.085, 10.455], [6.636, 9.094, 10.648], [3.679, 10.112, 8.372], [10.27, 10.38, 7.389], [7.252, 10.283, 9.665], [9.988, 9.17, 8.403], [6.169, 7.696, 6.989], [6.127, 0.39, 8.554], [6.905, 7.512, 10.086], [3.97, 4.083, 11.732], [9.416, 6.224, 5.632], [9.2, 7.764, 6.127], [9.726, 2.97, 10.073], [3.071, 5.341, 11.192], [8.626, 6.656, 16.011], [4.982, 4.606, 12.888], [1.131, 8.792, 10.642], [8.571, 9.499, 9.08], [10.389, 3.931, 8.928], [6.248, 3.884, 15.016], [7.71, 1.162, 10.486], [7.506, 3.961, 10.617], [1.329, 7.229, 10.936], [8.104, 9.534, 13.105], [9.216, 4.729, 6.286], [3.746, 9.859, 6.752], [6.428, 7.874, 8.613], [5.076, 3.48, 6.124], [2.205, 9.547, 6.212], [0.645, 10.102, 6.056], [0.906, 2.618, 6.387], [0.977, 9.071, 9.023], [0.717, 1.18, 5.584], [4.928, 3.701, 10.446], [3.995, 2.358, 6.653], [5.842, 6.102, 6.691], [2.51, 2.918, 6.261], [4.596, 0.791, 9.035], [4.507, 0.575, 10.657], [0.59, 2.769, 8.007], [10.373, 3.712, 5.71], [0.614, -0.256, 16.564], [10.183, 8.895, 5.361], [9.611, 7.448, 13.3], [3.749, 0.229, 13.239], [3.094, 2.856, 12.184], [9.521, 4.261, 22.522], [6.232, 7.259, 18.074], [7.954, 4.294, 19.188], [7.439, 5.547, 13.458], [0.772, 0.126, 22.815], [6.021, 8.034, 23.912], [2.517, 2.788, 23.915], [6.021, 9.508, 22.523], [2.213, 3.187, 19.138], [9.3, 1.502, 20.223], [6.02, 1.536, 22.33], [0.738, 0.614, 20.482], [4.381, 7.97, 19.972], [4.269, 1.491, 24.288], [0.771, 1.496, 24.288], [4.246, 0.241, 20.735], [6.016, 1.163, 20.242], [9.52, 2.79, 23.915], [2.522, 9.511, 22.529], [9.696, 7.161, 20.272], [6.018, 2.787, 23.914], [7.502, 3.465, 17.297], [0.771, 6.744, 24.288], [9.524, 8.039, 23.916], [6.045, 6.836, 20.076], [2.521, 1.538, 22.329], [9.911, 8.295, 18.319], [4.27, 0.124, 22.814], [4.268, 5.373, 22.808], [8.15, 7.548, 17.691], [6.024, 6.785, 22.326], [4.158, 5.548, 20.704], [7.766, 1.492, 24.286], [0.819, 9.717, 18.705], [2.606, 5.691, 18.614], [2.731, 1.478, 20.173], [7.772, 6.741, 24.281], [0.77, 5.378, 22.812], [4.126, 4.333, 19.074], [0.767, 3.938, 24.341], [4.523, 2.597, 19.968], [9.851, 3.289, 19.411], [0.761, 4.373, 16.81], [4.269, 3.932, 24.336], [0.778, 4.594, 18.741], [0.763, 5.725, 20.561], [9.527, 1.54, 22.331], [2.521, 8.037, 23.914], [9.299, 0.575, 18.457], [7.852, 7.872, 19.914], [6.036, 4.978, 19.092], [7.794, 0.244, 20.783], [7.769, 3.934, 24.337], [0.836, 8.379, 20.437], [9.523, 9.511, 22.528], [7.866, 5.516, 20.766], [9.357, 5.789, 18.626], [6.02, 4.258, 22.522], [2.573, 7.165, 20.077], [7.496, 2.596, 20.068], [4.272, 6.739, 24.281], [2.519, 6.788, 22.328], [9.531, 6.79, 22.329], [0.03, 9.861, 14.038], [7.769, 5.373, 22.81], [2.15, 8.281, 18.285], [2.518, 4.26, 22.526], [7.77, 0.123, 22.815], [4.273, 9.181, 24.339], [7.769, 9.183, 24.34], [0.773, 9.186, 24.345], [7.736, 0.508, 17.17], [5.601, 9.397, 14.633], [2.475, 2.207, 16.502], [4.505, 9.03, 17.44], [1.004, 7.475, 15.924], [2.49, 0.482, 18.496], [8.982, 5.698, 11.966], [6.233, 1.576, 16.102], [7.323, 7.816, 14.551], [5.476, 6.522, 14.75], [7.654, 9.161, 16.564], [4.71, 3.552, 17.196], [0.962, 1.788, 12.258], [6.226, 0.367, 18.46], [6.646, 1.088, 13.543], [3.047, 8.617, 14.905], [9.271, 3.956, 15.309], [0.693, 1.803, 14.783]]}, "run_times": ["melt and quench of 2 cells with the learned potential PET-MAD, 64 runs (161 atoms): 1,944 to 5,264 s each on 4 vCPUs (AMD EPYC, Intel Xeon).", "r²SCAN relaxation in VASP, 128 runs (161 atoms): 1,142 to 6,429 s each on 16 vCPUs (AMD EPYC, Intel Xeon).", "HSE06 single point in VASP, 4 runs (161 atoms): 1,401 to 2,580 s each on 16 vCPUs (AMD EPYC)."]}